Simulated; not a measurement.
{"formula": "BaZnO2", "space_group": "Cmcm", "property": "Bader charges", "method": {"name": "r²SCAN, with Bader's analysis of the density", "program": "our DFT code", "known_error": "In our tests on over 100 crystals, our DFT code's and VASP's mean charges of an element differed by 0.01 e in the median, and by about 0.3 e at most, in perchlorates, where our DFT code's match a calculation with all the electrons."}, "notes": ["A Bader charge is not an oxidation state: in a salt it's usually smaller, and in an alloy it also counts how the atoms share the space.", "Our own script averages the atoms' charges, and gives any maximum of the density on a bond between two like atoms of a non-metal or metalloid to those atoms.", "The remaining notes are on the crystal's structure and ground state.", "The gap in r²SCAN is typically 20 to 30% too narrow, by our tests."], "caution": "The crystal's structure or ground state is in some doubt; see the notes after the results.", "values": {"mean_charges_e": {"Ba": 1.53, "Zn": 1.21, "O": -1.37}, "mean_basin_volumes_Å3": {"Ba": 22.4, "Zn": 10.7, "O": 14.4}}, "structure": {"cell": {"a": 3.478, "b": 11.986, "c": 5.945}, "sites": [["Ba", "4c", 0, 0.3728, 0.25], ["Zn", "4c", 0, 0.1073, 0.25], ["O", "4a", 0, 0, 0], ["O", "4c", 0, 0.691, 0.25]], "relaxed_in": "r²SCAN", "starting_structure": "a calculated one from the Alexandria database"}, "ground_state": {"method": "r²SCAN", "program": "our DFT code", "energy_above_hull_meV_per_atom": 6, "magnetic_order": "none"}, "notes_on_the_results": {"notes": ["The remaining notes are on the crystal's structure and ground state.", "The crystal lies 6 meV per atom above another structure of this formula, a measured one (COD 1540010) in space group P3_121."]}, "run_times": {"this_property": ["Our DFT code, r²SCAN single point with Bader charges (8 atoms, 384 k-points): 13 s on 4 vCPUs (AMD EPYC)."]}}